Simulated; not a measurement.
{"formula": "CaAu8In3", "space_group": "R3m", "property": "orbital make-up of the electronic states", "method": {"name": "r²SCAN, with Löwdin's projections of the states", "program": "our DFT code", "known_error": "In our tests on 61 crystals, our DFT code and VASP agreed within 0.05 eV on a centre and 1 point on a share nine times in ten, but another choice of orbitals often changes a share by 10 to 60% of itself, and typically moves a centre by 0.1 eV, or by 0.3 for an early metal's d and 0.7 for a metal's p."}, "notes": ["Our DFT code projects the states on free atoms' orbitals, made orthogonal by Löwdin's method, and our own script averages over energy, so counts and shares are approximate.", "A shell's centre is the mean energy of the middle 80% of its filled states, over all its element's atoms, and its marks are the means around their 10% and 90% points. Its count includes its share of the bonds, so a formally empty shell has one too.", "Energies are from the Fermi level, and states are counted down to −12 eV, or −17 for In 5s and In 5p. A shell may have gaps between its marks, so its centre is a mean and needn't be a level. Weight in a distant band can pull a mark far out, and the centre too.", "Densities of states are of both spins, and are converged to about 5%, except beside narrow peaks and in dips. Those at the Fermi level are averaged over about 0.1 eV, so beside a steep edge they take in its tail.", "The rest of the states lies in shells that aren't named, such as most elements' outer s, or in no orbital, as between the atoms. Most metals' empty p shells aren't projected on, so their neighbours' counts and shares take in part of that weight.", "The empty d shell of Ca is projected on for the shares, and not for the counts.", "The d shell of Ca is wide enough to take in part of the neighbours' states, so its weight at the Fermi level can be too high.", "These states are calculated without spin–orbit coupling, which would split Au 5d and In 5p."], "structure": {"cell": {"a": 5.539, "c": 27.752}, "sites": [["Ca", "3a", 0, 0, 0], ["Au", "3a", 0, 0, 0.1879], ["Au", "3a", 0, 0, 0.6875], ["Au", "9b", 0.1657, 0.8343, 0.2724], ["Au", "9b", 0.1672, 0.8328, 0.7702], ["In", "3a", 0, 0, 0.3864], ["In", "3a", 0, 0, 0.5066], ["In", "3a", 0, 0, 0.8714]], "relaxed_in": "r²SCAN", "starting_structure": "a calculated one from the Alexandria database"}, "values": {"filled_shells": {"Au 5d": {"electrons_per_atom": 9.7, "centre_eV": -4.67, "lower_mark_eV": -6.5, "upper_mark_eV": -2.9}, "In 5s": {"electrons_per_atom": 1.5, "centre_eV": -4.94, "lower_mark_eV": -8.2, "upper_mark_eV": -1.5}, "In 5p": {"electrons_per_atom": 2.2, "centre_eV": -3.54, "lower_mark_eV": -7.3, "upper_mark_eV": -0.3}}, "states_at_the_fermi_level_per_eV_per_atom": 0.5, "mean_states_per_eV_per_atom_in_ranges_from_the_fermi_level": {"−1.5 to 0 eV": 0.31, "−0.3 to 0 eV": 0.4, "0 to 0.3 eV": 0.47, "0 to 1.5 eV": 0.34}, "shares_at_the_fermi_level_percent": {"In 5p": 44, "Au 5d": 21, "In 5s": 6, "Ca 3d": 6, "the rest": 22}, "states_at_the_fermi_level_per_eV_per_atom_of_its_element": {"Ca 3d": 0.38, "Au 5d": 0.16, "In 5s": 0.13, "In 5p": 0.87}}, "ground_state": {"method": "r²SCAN", "program": "our DFT code", "energy_above_hull_meV_per_atom": 115, "magnetic_order": "none"}, "notes_on_the_results": {"notes": ["Within 1.5 eV of the Fermi level the density of states, per eV and atom and averaged over about 0.1 eV, is highest (0.54) at +0.05 eV. It stays above half of that from −0.88 to +0.38 eV. Within 1.5 eV of the Fermi level it is lowest (0.15) at −1.35 eV."]}, "run_times": {"this_property": ["Our DFT code, r²SCAN single point with density of states, 2 runs (12 atoms, 8×8×8 k-mesh, 14×14×14 k-mesh for the density of states): 63 s to 3.4 min each on 16 vCPUs.", "Of these, the runs added for the analysis of the shells (methods run: r²SCAN) used 55 vCPU-minutes.", "Of these, the runs added for the analysis of the Fermi level (methods run: r²SCAN) used 17 vCPU-minutes.", "A calculation may also rest on runs that weren't added for it."]}}